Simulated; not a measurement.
{"formula": "C5H7N11O6", "space_group": "P-1", "property": "effective masses", "method": {"name": "r²SCAN+rVV10 without spin–orbit coupling or phonons, as the bare bands' conductivity masses, averaged over each edge's carriers at 300 K", "program": "The DFT code and BoltzTraP2 26.3.1"}, "notes": ["A carrier's mass is the harmonic mean over directions.", "The distance to the next band is the least at one k-point, among the states within 0.1 eV of the edge.", "A density-of-states mass gives the effective density of states at 300 K, and can lie under the conductivity mass where a band isn't parabolic.", "Values are capped at 50 mₑ. A heavier mass is only rough, and the interpolation's noise can make it far too light.", "Coordinates of k are in the reciprocal axes of the conventional cell."], "caution": "The crystal's structure or ground state is in some doubt; see the notes after the results.", "structure": {"cell": {"a": 6.704, "b": 7.138, "c": 11.8, "alpha": 92.89, "beta": 102.14, "gamma": 88.89}, "sites": [["C", "2i", 0.1595, 0.1488, 0.1087], ["C", "2i", 0.2356, 0.9705, 0.476], ["C", "2i", 0.2635, 0.8899, 0.3686], ["C", "2i", 0.2685, 0.9853, 0.2636], ["C", "2i", 0.2739, 0.6998, 0.3873], ["H", "2i", 0.108, 0.3075, 0.9691], ["H", "2i", 0.1093, 0.7468, 0.977], ["H", "2i", 0.1297, 0.8744, 0.7221], ["H", "2i", 0.1539, 0.0744, 0.8006], ["H", "2i", 0.2533, 0.5622, 0.5401], ["H", "2i", 0.2939, 0.581, 0.3306], ["H", "2i", 0.4578, 0.1645, 0.0784], ["O", "2i", 0.0699, 0.4925, 0.778], ["O", "2i", 0.1972, 0.2118, 0.6048], ["O", "2i", 0.2483, 0.277, 0.4356], ["O", "2i", 0.3325, 0.561, 0.1374], ["O", "2i", 0.353, 0.5586, 0.7282], ["O", "2i", 0.3904, 0.7432, 0.0075], ["N", "2i", 0.0416, 0.2337, 0.0222], ["N", "2i", 0.0963, 0.0655, 0.1957], ["N", "2i", 0.1083, 0.9388, 0.7979], ["N", "2i", 0.2254, 0.1655, 0.5083], ["N", "2i", 0.2275, 0.8444, 0.5535], ["N", "2i", 0.2513, 0.6826, 0.4974], ["N", "2i", 0.2562, 0.4803, 0.7887], ["N", "2i", 0.3602, 0.1184, 0.1272], ["N", "2i", 0.3412, 0.3631, 0.8774], ["N", "2i", 0.4296, 0.0161, 0.2227], ["N", "2i", 0.4529, 0.6422, 0.0929]], "relaxed_in": "r²SCAN+rVV10", "starting_structure": "a measured one from the Crystallography Open Database"}, "values": {"electron_mass_mₑ": 5.4, "electron_masses_by_direction_mₑ": {"along b": 2.4, "along a": 7.3, "normal to the ab plane": "over 50"}, "electron_density_of_states_mass_mₑ": 6.0, "effective_density_of_conduction_states_at_300_K_per_cm3": 3.6e+20, "conduction_bottom_at": "zone-boundary point k = (0, 0.5, 0)", "distance_to_the_next_conduction_band_eV": 0.07, "hole_mass_mₑ": 17, "hole_masses_by_direction_mₑ": {"at 17° from b": 9.5, "at 19° from c": 16, "at 4° from the normal to the bc plane": "over 50"}, "hole_density_of_states_mass_mₑ": 9.7, "effective_density_of_valence_states_at_300_K_per_cm3": 7.5e+20, "valence_top_at": "zone-boundary point k = (0.5, 0.5, 0)", "distance_to_the_next_valence_band_eV": 0.04}, "ground_state": {"method": "r²SCAN+rVV10", "program": "dft", "energy_above_hull_meV_per_atom": 560, "magnetic_order": "none"}, "notes_on_the_results": {"notes": ["Electrons, whose edge lies at the zone-boundary point k = (0, 0.5, 0): 2.36 mₑ along b, 7.31 along a and 5500 normal to the ab plane, with a harmonic mean of 5.35. Their density-of-states mass, with all bands and valleys, is 5.96 mₑ. At the edge's own wavevector, the next band lies 0.34 eV higher. Among the states within 0.1 eV of the edge, that vertical distance falls to about 0.07 eV.", "Holes, whose edge lies at the zone-boundary point k = (0.5, 0.5, 0): 9.46 mₑ at 17° from b, 16.4 at 19° from c and 90 at 4° from the normal to the bc plane, with a harmonic mean of 16.9. Their density-of-states mass, with all bands and valleys, is 9.66 mₑ. At the edge's own wavevector, the next band lies 0.24 eV lower. Among the states within 0.1 eV of the edge, that vertical distance falls to about 0.04 eV.", "The remaining notes are on the crystal's structure and ground state.", "In our tests on crystals of molecules, so narrow a gap in r²SCAN+rVV10 was typically 25 to 40% narrower than HSE06's, which may itself be too narrow."], "on_the_method": {"known_error": "We have no test on crystals of molecules or on bands as narrow as its electrons' and holes', whose masses depend strongly on the functional, and whose real carriers often hop as small polarons."}}, "run_times": {"this_property": ["r²SCAN+rVV10 single point with band energies, 4 runs (58 atoms, 24 k-points): from 32 s (bands at 46 k-points) to 1.8 min (bands at 320 k-points) on 16 vCPUs (Intel Xeon), summing to 5.1 min.", "BoltzTraP2, band interpolation and Boltzmann transport (58 atoms, 4 bands, 293 irreducible k-points): 3 s on 4 vCPUs (Intel Xeon).", "Together these used 82 vCPU-minutes."]}}